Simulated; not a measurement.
{"formula": "ZnTi2Sn2O7", "space_group": "C2/c", "property": "one free layer's structure and bands, and the energy to peel it off the crystal", "method": {"name": "r²SCAN+rVV10, with HSE06 for the gap that is marked so", "program": "dft", "known_error": "In our tests its exfoliation energies lay within the wide scatter of measurements for three crystals and 35% under the one measurement for a fourth, the gaps of 11 monolayers were on average a fifth narrower than tunnelling spectra give on a substrate (which itself narrows them), and the ionisation energies of three dichalcogenides were within 0.15 eV of the usual values on a substrate, so that with the narrow gaps their affinities came out 0.4 to 0.6 eV too large, while wide-gap BN's ionisation energy was 1.5 eV too small. Those tests were all without HSE06."}, "notes": ["Here k is in the reciprocal vectors of the layer's cell.", "The layer's other figures leave out spin–orbit coupling.", "The shortest contact between the crystal's layers is O–O.", "The layer was relaxed with about 14 Å of vacuum between its images, keeping its symmetry, and wasn't tested for distortions or unstable vibrations. Its cell is converged to about 0.3% by its stress, with any steps made between relaxations in fixed cells.", "The space group and the ground state are the bulk crystal's, as are the sizes of the errors in the later notes, though their warnings about the method hold for the layer too.", "The remaining notes are on the crystal's structure and ground state.", "In a wide-gap oxide of Ti, V, Nb, Ta, Mo or W, the gap in r²SCAN+rVV10 is typically 0 to 15% below the measured edge of absorption, by our tests."], "caution": "Some of these results are doubtful; see the notes after them.", "values": {"exfoliation_energy_meV_per_Å2": 30.7, "exfoliation_energy_meV_per_atom": 95, "exfoliation_energy_without_relaxing_the_layer_meV_per_Å2": 37.2, "layer_band_gap_eV": 3.95, "layer_gap_is_direct": null, "layer_least_direct_gap_eV": 3.96, "layer_least_direct_gap_at": "Γ", "layer_band_gap_hse06_eV": 4.7, "layer_band_gap_with_spin_orbit_eV": 3.94, "layer_ionisation_energy_eV": 6.44, "layer_electron_affinity_eV": 2.48, "layer_magnetic_order": "none", "layer_thickness_between_outermost_nuclei_Å": 5.12, "layer_strain_when_freed_percent": {"least": -2.8, "greatest": 2.9}, "layer_spacing_in_the_crystal_Å": 5.05, "shortest_contact_between_layers_Å": 3.0}, "structure": {"free_layer": {"layer_group_in_its_standard_setting": "cmme", "cell": {"a": 9.088, "b": 9.088, "gamma": 115.63}, "columns": ["element", "x", "y", "height_Å"], "atoms": [["Zn", 0.25, 0.25, 0.0], ["Zn", 0.75, 0.75, 0.0], ["Ti", 0.1332, 0.8668, -0.296], ["Ti", 0.3668, 0.6332, -0.296], ["Ti", 0.6332, 0.3668, 0.296], ["Ti", 0.8668, 0.1332, 0.296], ["Sn", 0.0068, 0.9932, -2.558], ["Sn", 0.4932, 0.5068, -2.558], ["Sn", 0.5068, 0.4932, 2.558], ["Sn", 0.9932, 0.0068, 2.558], ["O", 0.6014, 0.3986, -1.401], ["O", 0.8986, 0.1014, -1.401], ["O", 0.2115, 0.0645, -1.182], ["O", 0.2885, 0.4355, -1.182], ["O", 0.5645, 0.7115, -1.182], ["O", 0.9355, 0.7885, -1.182], ["O", 0.25, 0.75, -0.575], ["O", 0.75, 0.25, 0.575], ["O", 0.0645, 0.2115, 1.182], ["O", 0.4355, 0.2885, 1.182], ["O", 0.7115, 0.5645, 1.182], ["O", 0.7885, 0.9355, 1.182], ["O", 0.1014, 0.8986, 1.401], ["O", 0.3986, 0.6014, 1.401]], "relaxed_in": "r²SCAN+rVV10"}, "bulk_crystal": {"cell": {"a": 8.913, "b": 10.092, "c": 9.061, "beta": 112.84}, "sites": [["Zn", "4e", 0, 0.2312, 0.25], ["Ti", "8f", 0.1151, 0.2123, 0.6276], ["Sn", "8f", 0.2199, 0.5111, 0.4766], ["O", "4e", 0, 0.8331, 0.25], ["O", "8f", 0.0564, 0.1206, 0.4395], ["O", "8f", 0.1185, 0.3855, 0.5917], ["O", "8f", 0.18, 0.3565, 0.2856]], "relaxed_in": "r²SCAN+rVV10", "starting_structure": "a calculated one from the Alexandria database"}}, "ground_state": {"method": "r²SCAN+rVV10", "program": "dft", "energy_above_hull_meV_per_atom": 161, "magnetic_order": "none"}, "notes_on_the_results": {"notes": ["The layer's gap comes out indirect, with its valence top at k = (0.5, −0.5) and its conduction bottom at Γ, but by under 0.1 eV, too little for the method to settle.", "In HSE06, by the DFT code, at the same positions and without spin–orbit coupling, the layer's gap is 4.70 eV, direct or nearly so. The crystal's gap in HSE06 is 3.84 eV.", "In the DFT code's r²SCAN+rVV10, the layer's gap is 3.94 eV with spin–orbit coupling and 3.95 eV without."]}, "run_times": {"this_property": ["r²SCAN+rVV10 single point, 8 runs (24 atoms): from 6 s to 15 s (both of those: 54 k-points) on 16 vCPUs, summing to 71 s.", "r²SCAN+rVV10 single point, 2 runs (24 atoms, 9 k-points, cell with vacuum): 39 to 45 s each on 4 vCPUs (Intel Xeon).", "r²SCAN+rVV10 relaxation in a fixed cell, 7 runs (24 atoms, 9 k-points, cell with vacuum): from 11 s to 17 s (both of those: 6 steps) on 16 vCPUs (AMD EPYC), summing to 95 s.", "r²SCAN+rVV10 single point with band energies, 4 runs (24 atoms, cell with vacuum): from 9 s (8 k-points, bands at 12 k-points) to 16 s (8 k-points, bands at 24 k-points) on 16 vCPUs (AMD EPYC), summing to 47 s.", "HSE06 single point with band energies (24 atoms, 4 k-points, bands at 1 k-point, cell with vacuum): 18 s on 32 vCPUs (AMD EPYC).", "HSE06 single point with band energies (24 atoms, 18 k-points, bands at 2 k-points): 18 s on 16 vCPUs (AMD EPYC).", "r²SCAN+rVV10+SOC single point with band energies (24 atoms, 9 k-points, bands at 10 k-points, cell with vacuum): 27 s on 16 vCPUs (AMD EPYC).", "Together these used 84 vCPU-minutes."]}}